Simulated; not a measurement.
{"formula": "SrCuAu11", "space_group": "C2/m", "property": "orbital make-up of the electronic states", "method": {"name": "r²SCAN, with Löwdin's projections of the states", "program": "our DFT code", "known_error": "In our tests on 61 crystals, our DFT code and VASP agreed within 0.05 eV on a centre and 1 point on a share nine times in ten, but another choice of orbitals often changes a share by 10 to 60% of itself, and typically moves a centre by 0.1 eV, or by 0.3 for an early metal's d and 0.7 for a metal's p."}, "notes": ["Our DFT code projects the states on free atoms' orbitals, made orthogonal by Löwdin's method, and our own script averages over energy, so counts and shares are approximate.", "A shell's centre is the mean energy of the middle 80% of its filled states, over all its element's atoms, and its marks are the means around their 10% and 90% points. Its count includes its share of the bonds, so a formally empty shell has one too.", "Energies are from the Fermi level, and states are counted down to −12 eV. A shell may have gaps between its marks, so its centre is a mean and needn't be a level. Weight in a distant band can pull a mark far out, and the centre too.", "Densities of states are of both spins, and are converged to about 5%, except beside narrow peaks and in dips. Those at the Fermi level are averaged over about 0.1 eV, so beside a steep edge they take in its tail.", "The empty d shell of Sr is projected on for the shares, and not for the counts.", "The d shell of Sr is wide enough to take in part of the neighbours' states, so its weight at the Fermi level can be too high.", "These states are calculated without spin–orbit coupling, which would split Au 5d."], "caution": "Some of these results are doubtful; see the notes after them.", "values": {"filled_shells": {"Cu 3d": {"electrons_per_atom": 9.8, "centre_eV": -2.46, "lower_mark_eV": -4.4, "upper_mark_eV": -1.7}, "Au 5d": {"electrons_per_atom": 9.8, "centre_eV": -4.3, "lower_mark_eV": -6.2, "upper_mark_eV": -2.4}}, "states_at_the_fermi_level_per_eV_per_atom": 0.24, "mean_states_per_eV_per_atom_in_ranges_from_the_fermi_level": {"−1.5 to 0 eV": 0.28, "−0.3 to 0 eV": 0.24, "0 to 0.3 eV": 0.26, "0 to 1.5 eV": 0.28}, "shares_at_the_fermi_level_percent": {"Au 5d": 24, "Sr 4d": 8, "Cu 3d": 3, "the rest": 64}, "states_at_the_fermi_level_per_eV_per_atom_of_its_element": {"Sr 4d": 0.26, "Cu 3d": 0.11, "Au 5d": 0.07}}, "structure": {"cell": {"a": 5.583, "b": 13.335, "c": 7.089, "beta": 111.87}, "sites": [["Sr", "2a", 0, 0, 0], ["Cu", "2d", 0, 0.5, 0.5], ["Au", "2c", 0, 0, 0.5], ["Au", "4e", 0.25, 0.25, 0], ["Au", "8j", 0.099, 0.3936, 0.2217], ["Au", "8j", 0.1887, 0.1698, 0.3553]], "relaxed_in": "r²SCAN", "starting_structure": "a calculated one from the Alexandria database"}, "ground_state": {"method": "r²SCAN", "program": "our DFT code", "energy_above_hull_meV_per_atom": 10, "magnetic_order": "none"}, "notes_on_the_results": {"notes": ["Within 1.5 eV of the Fermi level the density of states, per eV and atom and averaged over about 0.1 eV, is highest (0.38) at the upper end of that range. Within 1.5 eV of the Fermi level it is lowest (0.22) at −0.05 eV.", "The rest of the states lies in shells that aren't named, such as most elements' outer s, or in no orbital, as between the atoms. At the Fermi level it is so large that the named shells are a poor description. Most metals' empty p shells aren't projected on, so their neighbours' counts and shares take in part of that weight."]}, "run_times": {"this_property": ["Our DFT code, r²SCAN single point with density of states, 2 runs (13 atoms, 384 k-points, 1,960-point k-mesh for the density of states): 94 s to 1.9 min each on 16 vCPUs (AMD EPYC).", "Of these, the runs added for the analysis of the shells (methods run: r²SCAN) used 31 vCPU-minutes.", "Of these, the runs added for the analysis of the Fermi level (methods run: r²SCAN) used 25 vCPU-minutes.", "A calculation may also rest on runs that weren't added for it."]}}